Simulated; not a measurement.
{"formula": "KNaFe2Br6", "space_group": "C2/c", "property": "magnetic ordering temperature, exchange couplings and magnons", "method": {"name": "r²SCAN+U+rVV10 (U = 2.5 eV on Fe) fit to collinear orders' energies, with a classical Monte Carlo", "program": "The DFT code and UppASD 6.0.2", "known_error": "On oxides and fluorides with a U it was mostly too low, and came within a quarter of the measured ordering temperature for 7 of 9 in our first test but only 1 of 11 in a second, where it gave 0.1 to 2 times the measured one, and it was far too high for a ferromagnetic iodide."}, "notes": ["The couplings are from the energies of collinear orders, with the relaxed crystal held. 22 runs were made, in cells of up to 40 atoms. The k-meshes have 9 to 18 points.", "The magnons are from linear spin-wave theory without anisotropy.", "The Curie–Weiss temperature is much rougher than an ordering temperature, and can have the wrong sign where couplings compete.", "A coupling's neighbours are the number of such pairs that an atom of its first site has, on average.", "With the same couplings, quantum spins S would have mean-field and Curie–Weiss temperatures (S + 1)/S times as large as these classical ones.", "With a U the couplings and magnons may still be too strong. Classical spins order too low, which can hide that in the temperature.", "The remaining notes are on the crystal's structure and ground state.", "In our tests on five chlorides and bromides, the gap in r²SCAN with a U was up to 1.5 eV too narrow.", "r²SCAN+U+rVV10 can choose the wrong magnetic order, or give one to a crystal that really has none."], "structure": {"cell": {"a": 14.078, "b": 11.93, "c": 7.499, "beta": 104.51}, "sites": [["K", "4e", 0, 0.1752, 0.25], ["Na", "4e", 0, 0.5928, 0.25], ["Fe", "8f", 0.2166, 0.099, 0.7442], ["Br", "8f", 0.1077, 0.4043, 0.1332], ["Br", "8f", 0.1367, 0.0419, 0.0007], ["Br", "8f", 0.1468, 0.2774, 0.6304]], "relaxed_in": "r²SCAN+U+rVV10 (U = 2.5 eV on Fe)", "starting_structure": "a calculated one from the Alexandria database"}, "values": {"neel_temperature_K": 11, "mean_field_temperature_K": 31, "curie_weiss_temperature_K": -35, "model_keeps_the_order": true, "magnon_bandwidth_meV": 4.1, "fastest_magnon_speed_km_per_s": 2.3, "slowest_magnon_speed_km_per_s": 0.7, "mean_spins_with_what_they_induce_μB": {"Fe": 4.0}, "chief_couplings": [{"pair": "Fe–Fe", "distance_Å": 4.43, "neighbours": 2, "spins": "opposed", "J_meV": -3.73}, {"pair": "Fe–Fe", "distance_Å": 5.17, "neighbours": 1, "spins": "opposed", "J_meV": -0.04}, {"pair": "Fe–Fe", "distance_Å": 5.39, "neighbours": 1, "spins": "opposed", "J_meV": -0.56}, {"pair": "Fe–Fe", "distance_Å": 6.04, "neighbours": 2, "spins": "parallel", "J_meV": -0.07}, {"pair": "Fe–Fe", "distance_Å": 6.12, "neighbours": 1, "spins": "parallel", "J_meV": -0.04}, {"pair": "Fe–Fe", "distance_Å": 6.71, "neighbours": 1, "spins": "opposed", "J_meV": 0.03}, {"pair": "Fe–Fe", "distance_Å": 7.5, "neighbours": 2, "spins": "parallel", "J_meV": -0.06}, {"pair": "Fe–Fe", "distance_Å": 7.96, "neighbours": 1, "spins": "parallel", "J_meV": -0.18}, {"pair": "Fe–Fe", "distance_Å": 7.96, "neighbours": 2, "spins": "opposed", "J_meV": -0.15}, {"pair": "Fe–Fe", "distance_Å": 8.28, "neighbours": 1, "spins": "opposed", "J_meV": -0.14}, {"pair": "Fe–Fe", "distance_Å": 8.32, "neighbours": 1, "spins": "opposed", "J_meV": -0.06}, {"pair": "Fe–Fe", "distance_Å": 8.33, "neighbours": 1, "spins": "parallel", "J_meV": -0.03}]}, "ground_state": {"method": "r²SCAN+U+rVV10", "program": "dft", "energy_above_hull_meV_per_atom": 54, "magnetic_order": "antiferromagnetic"}, "notes_on_the_results": {"notes": ["They are fitted to E = −Σ J e·e over pairs of unit vectors, so a positive J favours parallel spins. There are 12 couplings, out to 8.3 Å, which take in those of longer bonds. The fit misses the energies by 0.00 meV per spin, where those energies span 8.5 meV per spin.", "All of one atom's couplings add up to: Fe +8.03 meV. In such a sum each counts as positive where it favours this order. In the model, parallel spins lie 8.5 meV per spin above this order, with the structure held.", "In the model this order is stable against every small turn, so no spiral, canting or other order lies lower."]}, "run_times": {"this_property": ["r²SCAN+U+rVV10 single point, 22 runs (spin-polarised): from 9 s (20 atoms, 18 k-points) to 69 s (40 atoms, 12 k-points) on 16 vCPUs, summing to 12 min.", "UppASD, classical Heisenberg Monte Carlo temperature scan with the model's ground state and spin waves (4 spins and 32 couplings per cell, supercells of some thousands of spins): 19 s on 16 vCPUs (AMD EPYC).", "Together these used 3.2 vCPU-hours."]}}